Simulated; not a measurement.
{"formula": "Al4C2.25Si0.75", "space_group": "R-3m", "property": "random alloy", "of": {"alloy": "Al4(C1-xSix)3", "x": 0.25}, "method": {"name": "r²SCAN on a special quasirandom cell of 56 atoms, at 0 K and without the entropy of mixing; the gap is HSE06's without spin–orbit coupling, from that cell's highest filled level to its lowest empty one", "program": "The DFT code, and icet 4.0 for the arrangement", "known_error": "In our tests on 27 semiconductors to which it gave under 1 eV, HSE06 missed the measured gap by 0.2 eV on average."}, "notes": ["The gap is that of one small arrangement, whose outermost levels may lie on a few atoms, so it can differ in a larger cell.", "Neither end member was found to have moments, and the cell was calculated without spin.", "The distances are means over each shared site's 5 or 6 nearest atoms in the structure that is given, and leave out any bond that the cell has formed since.", "Si is spread evenly over 2 kinds of site, though real atoms may prefer one."], "caution": "Some of these results are doubtful; see the notes after them.", "values": {"band_gap_eV": 0.57, "mixing_energy_meV_per_atom": 146.8, "interaction_parameter_eV_per_shared_site": 1.827, "formation_energy_eV_per_atom": 0.03, "density_g_per_cm3": 2.75, "volume_Å3_per_atom": 13.47, "volume_above_vegards_law_percent": -0.2, "mean_lengths_of_the_given_structures_bonds_Å": {"Al–C": 2.14, "Al–Si": 2.52}}, "structure": {"cell": {"a": 3.528, "c": 26.269}, "sites": [["Al", "6c", 0, 0, 0.1289], ["Al", "6c", 0, 0, 0.2959], [{"C": 0.75, "Si": 0.25}, "3a", 0, 0, 0], [{"C": 0.75, "Si": 0.25}, "6c", 0, 0, 0.2197]], "relaxed_in": "r²SCAN", "starting_structure": "one between the relaxed Al4C3 and Al4Si3, both begun in the structure of Al4C3, which is a measured one from the Crystallography Open Database"}, "ground_state": {"method": "r²SCAN", "program": "dft", "energy_above_hull_meV_per_atom": 204}, "notes_on_the_results": {"notes": ["The cell didn't keep the structure that is given, since its atoms moved up to 1.3 Å from their sites, so its values are those of a distorted form.", "By a learned potential, Al4Si3 would distort in this structure and gain 8 meV per atom. Its energy and volume leave that out, while the alloy's cell was free to distort, so the mixing energy may be too low, and the departure from Vegard's law may be the distortion's.", "Among measured and predicted phases the hull is of Al4C3 (R-3m), Al and SiC (P6_3mc), and lies 57 meV per atom below the end members in this structure, from which the mixing energy is taken.", "The structure is the supercell's average, in Al4C3's symmetry, and the atoms lie up to 1.31 Å from its sites. A learned potential took the relaxation's first steps, and DFT finished it.", "The formation energy is relative to fcc Al, graphite and diamond Si."]}, "run_times": {"this_property": ["r²SCAN single point, 2 runs (7 atoms): 3 s (121 k-points, spin-polarised) and 3 s (578 k-points) on 4 vCPUs (AMD EPYC).", "r²SCAN relaxation (7 atoms, 121 k-points, 5 steps): 3 s on 4 vCPUs (AMD EPYC).", "r²SCAN single point with band energies, 2 runs (7 atoms, 121 k-points): 3 s (bands at 95 k-points) and 9 s (bands at 22 k-points) on 4 vCPUs.", "The learned potential PET-MAD, first guess at the structure, which DFT may not use (7 atoms): 16 s on 4 vCPUs (AMD EPYC).", "r²SCAN single point, 5 runs (7 atoms): from 6 s (100 k-points, spin-polarised) to 9 s (338 k-points, spin-polarised, light settings) on 4 vCPUs (AMD EPYC), summing to 38 s.", "r²SCAN single point (56 atoms, 120 k-points): 69 s on 16 vCPUs (AMD EPYC).", "r²SCAN relaxation, 3 runs: from 6 s (7 atoms, 338 k-points, 6 steps) to 58 s (56 atoms, 60 k-points, 4 steps) on 16 vCPUs (AMD EPYC), summing to 71 s.", "r²SCAN relaxation, 2 runs (7 atoms): 6 s (98 k-points, 3 steps) and 10 s (121 k-points, 7 steps) on 4 vCPUs (AMD EPYC).", "r²SCAN single point with band energies, 3 runs: from 7 s (7 atoms, 392 k-points, bands at 180 k-points) to 88 s (56 atoms, 36 k-points, bands at 141 k-points) on 16 vCPUs (AMD EPYC), summing to 2.1 min.", "The learned potential PET-MAD, relaxations of the shaken end members, with the choice of their supercell (56 atoms): 84 s on 4 vCPUs (AMD EPYC).", "icet and the learned potential PET-MAD, search for a special quasirandom structure, and its relaxation to start DFT from (56 atoms): 37 s on 4 vCPUs (Intel Xeon).", "r²SCAN relaxation, unconverged, 4 runs (56 atoms, 60 k-points): from 1.9 min to 2.4 min (both of those: 6 steps) on 16 vCPUs (AMD EPYC), summing to 8.4 min.", "HSE06 single point with band energies, 2 runs (56 atoms, 12 k-points): 51 s (bands at 3 k-points) and 57 s (bands at 7 k-points) on 32 vCPUs (AMD EPYC).", "Together these used 4.6 vCPU-hours.", "Its runs, timed or not, include those on its pure end members."]}}